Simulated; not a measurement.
{"material": "amorphous Fe₆₁P₂₃Ti₉B₇", "nominal_atomic_percent": {"B": 7.0, "Fe": 61.0, "P": 23.0, "Ti": 9.0}, "how_its_cells_were_made": "The learned potential PET-OMat-S 1.0 cooled 4 melts of about 100 atoms (starting temperature 2400 to 3000 K) at 66 to 81 K/ps, with its pressure corrected to DFT's, to 45% of their starting temperature, and then to 300 K in a few ps. VASP, in r²SCAN at one k-point, with collinear spin from a ferromagnetic start, then relaxed each glass's atoms and volume at 0 K. So fast a quench leaves more disorder than a real glass has, and the composition may really crystallise or unmix.", "cell": "Number 2 of 4. One cell's values scatter about the glass's.", "atoms_in_the_cell": {"B": 7, "Fe": 61, "P": 23, "Ti": 9}, "structure": {"method": "A learned potential's quench, relaxed in r²SCAN by VASP.", "cubic_cell_side_angstrom": 10.577, "positions_angstrom": {"B": [[4.01, 9.93, 2.93], [6.36, 7.09, 9.18], [5.14, 2.47, 5.72], [7.42, 5.75, 1.21], [7.96, 6.57, 8.66], [5.76, 1.01, 5.13], [6.86, 7.53, 1.85]], "Fe": [[9.71, 9.71, 9.59], [5.58, 6.41, 0.63], [3.82, 2.17, 9.48], [2.47, 0.5, 2.26], [3.91, 2.99, 1.92], [0.69, 6.38, 1.49], [3.02, 9.01, 1.24], [6.0, 4.13, 1.42], [0.85, 0.06, 5.9], [9.89, 7.24, 8.81], [0.1, 0.26, 1.25], [6.45, 1.56, 1.58], [2.91, 4.45, 8.92], [5.02, 9.6, 4.73], [7.96, 0.74, 8.01], [8.33, 3.67, 1.45], [9.46, 10.37, 3.92], [1.39, 2.46, 8.92], [7.17, 0.47, 3.75], [6.28, 6.3, 7.27], [5.87, 9.65, 2.22], [8.44, 1.27, 0.05], [9.99, 2.56, 7.04], [4.82, 1.23, 3.25], [1.24, 8.27, 10.26], [2.1, 6.46, 7.89], [7.29, 8.36, 3.72], [10.04, 4.62, 5.66], [4.48, 6.39, 8.95], [7.01, 5.04, 9.71], [1.87, 4.19, 0.54], [1.71, 4.34, 6.66], [6.74, 5.78, 3.23], [1.49, 2.71, 2.75], [8.17, 6.7, 5.56], [1.9, 0.05, 10.14], [3.85, 7.23, 6.22], [5.15, 0.75, 7.16], [0.16, 4.56, 8.48], [3.53, 3.71, 4.8], [0.53, 8.86, 2.62], [8.61, 3.2, 9.0], [7.92, 7.48, 0.0], [2.59, 5.12, 2.84], [4.33, 0.54, 0.85], [5.88, 4.6, 5.51], [8.4, 4.95, 7.42], [5.33, 8.68, 7.64], [1.58, 8.33, 6.49], [10.46, 2.72, 0.39], [6.04, 0.85, 9.54], [7.34, 2.25, 6.02], [6.37, 3.0, 3.74], [3.62, 2.8, 7.12], [2.49, 9.1, 4.15], [8.2, 9.41, 1.64], [3.13, 6.72, 0.38], [7.65, 8.58, 8.27], [2.55, 0.35, 7.69], [3.09, 8.47, 8.75], [9.31, 5.37, 10.43]], "P": [[4.17, 4.65, 0.18], [4.75, 4.81, 3.25], [9.11, 0.77, 5.9], [10.05, 1.3, 9.12], [5.94, 7.43, 5.23], [4.06, 5.1, 7.02], [2.3, 7.34, 2.6], [0.0, 6.44, 6.83], [1.57, 2.07, 6.67], [8.06, 4.42, 4.6], [2.18, 1.97, 0.64], [9.49, 8.2, 4.25], [10.51, 4.36, 2.0], [1.1, 6.01, 9.93], [8.67, 1.27, 2.23], [3.46, 9.51, 6.26], [7.54, 9.91, 10.07], [9.93, 8.08, 0.76], [0.92, 9.49, 8.32], [1.26, 4.19, 4.42], [0.93, 0.54, 3.71], [6.73, 2.83, 10.27], [4.14, 10.42, 9.19]], "Ti": [[9.72, 2.61, 3.97], [4.71, 7.47, 2.95], [3.2, 1.09, 4.99], [0.9, 6.71, 4.56], [9.06, 6.44, 2.57], [9.68, 8.92, 6.65], [5.98, 3.37, 7.89], [7.17, 9.79, 6.0], [5.45, 8.74, 10.51]]}}, "density": {"method": "The volume that VASP's r²SCAN gave after the learned potential's quench.", "known_error": "Against 31 measured amorphous metals it was 3% high on average, and its root-mean-square error in a change was 9%.", "g_per_cm3": 6.49}}